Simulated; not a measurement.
{"formula": "AgPdF4", "space_group": "P2_1/c", "property": "a calculation that gave no result", "of": {"calculation": "magnetocrystalline anisotropy", "settings": {"functional": "r2SCAN", "self-consistent": false}}, "method": {"name": "magnetocrystalline anisotropy, for the crystal as relaxed in r²SCAN", "program": "dft"}, "notes": ["The remaining notes are on the crystal's structure and ground state.", "r²SCAN can choose the wrong magnetic order, or give one to a crystal that really has none."], "caution": "The crystal's structure or ground state is in some doubt; see the notes after the results.", "structure": {"cell": {"a": 5.603, "b": 5.317, "c": 5.481, "beta": 97.32}, "sites": [["Ag", "2a", 0, 0, 0], ["Pd", "2d", 0.5, 0, 0.5], ["F", "4e", 0.1868, 0.1507, 0.3917], ["F", "4e", 0.3689, 0.8068, 0.8085]], "relaxed_in": "r²SCAN", "starting_structure": "a calculated one from the Alexandria database"}, "ground_state": {"method": "r²SCAN", "program": "dft", "energy_above_hull_meV_per_atom": 11, "magnetic_order": "antiferromagnetic"}, "notes_on_the_results": {"notes": ["The anisotropy is not settled, since second variation couldn't be solved, and self-consistent runs alone aren't made for an order of so low a symmetry. The finest k-mesh has 50 points, with a smearing of 0.05 eV.", "The remaining notes are on the crystal's structure and ground state.", "The crystal's relaxation moved far from the starting structure.", "Started from a learned potential's guess instead, DFT relaxes the crystal into another form, with space group P2_1/c and 13.39 Å³ per atom, which is 6 meV per atom lower, and which the energy above the hull doesn't count.", "Without a U, the gap in r²SCAN of a compound with moments on an open d shell can be several times too narrow."]}, "run_times": {"this_calculation": ["r²SCAN single point with force-theorem magnetic anisotropy, stopped by an error (24 atoms, 50 k-points, spin-polarised): 46 s on 16 vCPUs (AMD EPYC).", "r²SCAN single point (24 atoms, 50 k-points, spin-polarised): 14 s on 16 vCPUs (AMD EPYC).", "pymatgen, Ewald sums of magnetic dipoles: 1 s on 4 vCPUs (AMD EPYC).", "Together these used 16 vCPU-minutes."]}}